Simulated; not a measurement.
{"formula": "Nb4Ru4Ir", "space_group": "I4/mmm", "property": "optical response and colour of a metal", "method": {"name": "r²SCAN", "program": "dft", "known_error": "In our tests on 21 metals, its reflectance near 633 nm missed the measured one by 4 percentage points in the median, but by 19 to 28 in copper, TiN and AuAl₂, and in an earlier test by 38 in VN."}, "notes": ["The spectrum is that of independent particles, without local fields or spin–orbit coupling. The free electrons' damping isn't calculated, but taken as 0.1 eV. The transitions between bands are smeared by 0.1 eV, and their lifetimes, which would smooth peaks and dips, are left out.", "A reflectance is a flat surface's at normal incidence, and the colour is that of its mirror reflection in daylight. They and ε are means over polarisations. The film is free-standing and has that mean ε, and the sunlight is AM1.5G. The sphere is far smaller than the wavelength, and a value for a range is a mean over photon energy. The dip is the lowest clear local minimum from 390 to 750 nm, and its place is only rough.", "The lowest plasmon is taken as the first energy at which ε₁ rises through zero with an ε₂ under 2, or under 5 if that zero is sharp. The strongest peak of energy loss can lie far higher. Over 8 eV ε₁ often grazes zero, so the plasmon can be many eV wide, and another zero could have counted. Its energy hasn't been tested against measurement."], "structure": {"cell": {"a": 8.459, "c": 3.933}, "sites": [["Nb", "8i", 0.3106, 0, 0], ["Ru", "8h", 0.3359, 0.3359, 0], ["Ir", "2a", 0, 0, 0]], "relaxed_in": "r²SCAN", "starting_structure": "a calculated one from the Alexandria database"}, "values": {"unscreened_plasma_energy_of_free_electrons_eV": 4.42, "least_unscreened_plasma_energy_over_polarisations_eV": 3.41, "polarisation_of_plasmon_and_onset": "along c", "lowest_plasmon_eV": 10.34, "interband_onset_eV": null, "reflectance_percent": {"450 nm": 60, "550 nm": 59, "633 nm": 60, "650 nm": 61}, "permittivity_at_633_nm": {"ε1": 3.0, "ε2": 33}, "dip_in_reflectance": {"wavelength_nm": 560, "reflectance_percent": 59}, "interband_ε2": {"0.5 eV": 100, "0.75 eV": 60, "1 eV": 38, "1.25 eV": 39, "1.5 eV": 46, "2 eV": 32, "3 eV": 29, "5 eV": 13}, "colour_CIELAB": {"L*": 82, "a*": 0, "b*": -1, "C*": 1}, "sunlight_absorbed_by_an_opaque_piece_percent": 36, "daylight_through_a_10_nm_film_percent": 12, "width_of_hyperbolic_range_eV": 0.0, "absorption_of_a_small_sphere_in_water_um2_per_um3": {"400 to 700 nm": 7.9, "700 to 1350 nm": 3.1}, "mean_interband_ε2_from_800_to_2500_nm": 52}, "ground_state": {"method": "r²SCAN", "program": "dft", "energy_above_hull_meV_per_atom": 78, "magnetic_order": "none"}, "notes_on_the_results": {"notes": ["The free electrons' plasma energy is 4.42 eV (3.4 across c and 6.0 along c). The plasmon is given for light polarised along c, where the crystal conducts best. That polarisation's ε₁ first rises through zero at 1.11 eV, but with an ε₂ of 30 that is too damped to count as a plasmon. The lowest zero that is sharp, or has little loss, is the plasmon at 10.34 eV.", "For light polarised along c, the ε₂ of the transitions between bands is already over 1 at 0.3 eV, the lowest energy that is looked at, so no onset is given. A clear window, in which it stays under 1 just above the plasmon, is looked for only where the plasmon lies under 5 eV.", "The absorption of a small sphere of it in water has no strong, clear peak between 0.5 and 5 eV, but rises to 31 μm² per μm³ by 5 eV. The sphere's plasmon needs ε₁ near −3.5 and a small ε₂.", "From 2.50 eV to 3.26 eV, ε₁ is negative for one polarisation and positive for another, and that is the widest of several such stretches. But to count as hyperbolic it has to be larger in size than ε₂ in both, and no such range is 0.05 eV wide. Within that stretch it comes nearest at 2.92 eV, where ε is 3.1 + 29i across c and −3.4 + 28i along c."]}, "run_times": {"this_property": ["r²SCAN single point with independent-particle optics (9 atoms, 375 k-points, 156 bands, k·p interpolation between the k-points): 1.8 min on 4 vCPUs (AMD EPYC)."]}}